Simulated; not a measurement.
{"property": "XPS core-level shifts at a defect", "host": "tetragonal SrTiO₃", "formula": "SrTiO3", "space_group": "I4/mcm", "defect": "vanadium (V, which isn't a vacancy) on a site of Ti", "symbol": "V_Ti(+1)", "charge": 1, "series": ["Core-level shifts of the host's atoms around a guest on a site of Ti in tetragonal SrTiO₃"], "method": "Every value is calculated by DFT, and not measured, in the plane-wave PAW program VASP 6.6.1. The cell has 130 sites, on a lattice from r²SCAN in our DFT code, with one mean-value k-point, a cutoff of 410 eV and the PAW files O, Sr_sv, Ti_sv and V_sv. The start is the lowest state of this charge in an earlier search of many sites, shapes and spins, in r²SCAN and HSE06. Its relaxation is in the meta-GGA r²SCAN, as a closed shell. That state's bonds, charges and core levels are used to choose at most three atoms, within 5.5 Å of the defect. On that structure, r²SCAN, the screened hybrid HSE06 and the GGA PBEsol give each one's binding energy as the difference of two total energies (ΔSCF), without and with a whole core hole. Its electron leaves the cell, the valence electrons relax, and the atoms and the other core electrons are held. The hole has no spin, and there is no spin–orbit coupling. Such an energy holds a constant of the PAW file, so only its shift is given, from a reference in the same supercell. Our own code aligns each cell with the perfect one by its far atoms' core levels, and takes out the potential of a charged defect's images, as Kumagai and Oba's point charges (Phys. Rev. B 89, 195205) in the crystal's calculated static permittivity. Bader charges are from critic2, with the smooth valence density summed in the whole density's basins, so they can differ from all-electron ones. The warm-ups start from neutral atoms' density, which in a charged cell draws a harmless warning from VASP's mixer (BRMIX).", "definitions": "A positive shift is to a higher binding energy. It's that between two peaks of one sample, with one Fermi level, in the limit of few defects. A defect that moves the Fermi level also moves all the peaks together, which isn't counted. A charged defect's own potential is counted, with no screening by free carriers or by a nearby defect of the other sign. The initial-state part is from the Kohn–Sham core level in the ground state, and the screening part is the rest, which is negative where the electrons screen the hole better than at the reference. The final state is the one that an SCF with a closed shell reached, and there are no satellites, widths or intensities. Few atoms lie beside a dilute defect, so a shift doesn't show that its peak could be seen. A small v is a vacancy.", "lab_check": "This method missed its lab check, whose mark was a mean miss of 25%. On 36 shifts of a host's atom with one or two known bonds changed, r²SCAN's mean miss was 0.63 eV, or 56% of the measured shifts' mean size (59% in HSE06 and 52% in PBEsol). Of the 34 that were measured at 0.3 eV or more, it gave 33 the right sign and 1 almost no shift, but it gave the smaller shift of Si–H in silicon the wrong sign. All are lines of O, C, Si, Ge or As, so no metal's line was checked, and none was measured at a lone defect in a bulk crystal. They are of the same bond at a surface, at an interface or in a film, where its strain, screening and charge differ. Our shift was too large in 13 of the 14 where our defect was charged (mostly O–H), and too small in 15 of the 22 where it was neutral. On 6 shifts between two forms of a guest, mostly in heavily doped or implanted samples, r²SCAN's mean miss was 2.55 eV (89%), with every sign right. Most of that miss is from two shifts in SiO₂ between forms of opposite charge, which it made about 2.5 times too large.", "known_error": "In our tests in r²SCAN, a cell about twice as large moved 35 shifts at 16 charged defects by a mean 0.02 eV (1.5% of their mean size) and at most 0.08, and 12 shifts at 6 neutral ones by a mean 0.04 eV (6%) and at most 0.15, at a deep defect in silicon. A cutoff of 600 eV with harder PAW files for the light elements moved 20 shifts by a mean 0.01 eV (0.7%). Like atoms' core levels in the perfect cells differ by up to 0.04 eV, and mostly by under 0.01, so a shift of under 0.1 eV means little. Searching 47 defects again, with three times the random moves, found a state that was over 0.1 eV lower at 5 of their 154 stable charges (3%), all in oxides.", "notes": ["V's own line isn't given, as this defect is the reference for V's other forms in this crystal."], "lines": [{"line": "O 1s", "atom": "O2", "which": "the O whose bonds the defect changes most, or one of several such, which is on or near a site of its own, 1.8 Å from the nearest part of the defect", "neighbours_in_r²SCAN": "1 V at 1.79 Å, 1 Ti at 2.15 Å and 4 Sr at 2.70 to 2.85 Å", "Bader_charge_in_r²SCAN_e": -1.18, "against": "the line of O on the same kind of site in the perfect crystal", "shift_eV": {"r²SCAN": 0.43, "HSE06": 0.49, "PBEsol": 0.38}, "shift_from_the_mean_line_of_all_its_sites_eV": {"r²SCAN": 0.43, "HSE06": 0.49, "PBEsol": 0.39}, "agreement_between_methods": "The three methods agree on the sign. They span 0.11 eV, or 25% of their mean size.", "parts_in_r²SCAN_eV": {"initial_state": 0.7, "screening": -0.27}, "alignment_and_images_included_in_r²SCAN_eV": 0.0, "reference_sites_in_r²SCAN": [{"share": 0.67, "neighbours": "2 Ti at 1.96 Å and 4 Sr at 2.67 to 2.85 Å", "Bader_charge_e": -1.31, "shift_from_the_mean_eV": 0.0}, {"is_this_atom's": true, "share": 0.33, "neighbours": "2 Ti at 1.96 Å and 4 Sr at 2.76 Å", "Bader_charge_e": -1.31, "shift_from_the_mean_eV": 0.01}]}, {"line": "Ti 2p", "atom": "Ti17", "which": "of the Ti at and around the defect, the one with the largest initial-state shift, which is on or near a site of its own, 3.9 Å from the nearest part of the defect", "neighbours_in_r²SCAN": "6 O at 1.85 to 2.15 Å", "Bader_charge_in_r²SCAN_e": 2.28, "against": "the line of Ti in the perfect crystal", "shift_eV": {"r²SCAN": -0.03, "HSE06": -0.05, "PBEsol": -0.03}, "agreement_between_methods": "The three methods agree that it's within 0.1 eV of zero. They span 0.02 eV.", "parts_in_r²SCAN_eV": {"initial_state": -0.08, "screening": 0.05}, "alignment_and_images_included_in_r²SCAN_eV": 0.0, "reference_sites_in_r²SCAN": [{"neighbours": "6 O at 1.96 Å", "Bader_charge_e": 2.29}]}], "structure_in_r²SCAN": {"shape": "One V lies on a 6-fold site of Ti, with 6 O at 1.79 to 2.02 Å.", "largest_force_eV_per_Å": 0.02, "triplet_above_the_closed_shell_at_this_structure_and_k_point_eV": 2.18, "nearest_and_most_shifted_atoms": {"columns": "atom, x, y and z (Å from the defect's middle), Bader charge (e), and initial-state shift (eV; O 1s, Sr 3d and Ti 2p) from its own site in the perfect crystal, or for one of the defect's own atoms from its reference", "rows": ["V1 0.000 0.000 0.000 +2.31 –", "O2 0.094 0.080 1.782 -1.18 +0.70", "O3 -1.187 -1.350 -0.042 -1.19 +0.64", "O4 -1.268 1.285 -0.135 -1.20 +0.57", "O5 1.470 -1.286 -0.050 -1.27 +0.14", "O6 1.396 1.397 -0.139 -1.27 +0.10", "O7 0.079 -0.055 -2.014 -1.28 +0.06", "Sr8 -2.741 0.012 1.919 +1.63 +0.01", "Sr9 0.048 -2.768 1.910 +1.63 +0.00", "Sr10 0.043 2.781 1.906 +1.63 +0.00", "Sr11 -2.715 0.012 -2.020 +1.63 -0.01", "Sr12 2.805 0.005 1.897 +1.63 -0.01", "Sr13 0.047 -2.744 -2.006 +1.63 -0.02", "Sr14 0.052 2.757 -2.007 +1.63 -0.03", "Sr15 2.781 0.017 -1.996 +1.63 -0.05", "Ti16 2.799 -2.746 -0.035 +2.29 +0.02", "Ti17 0.035 -0.009 3.925 +2.28 -0.08", "O18 1.489 1.341 3.857 -1.29 +0.10", "O19 2.834 -2.671 -2.037 -1.29 +0.08"]}, "primitive_cell_Å": ["-5.5178 0.0000 0.0000", "0.0000 -5.5178 0.0000", "2.7589 2.7589 3.9129"], "supercell_matrix": [[-2, 1, 0], [-1, -1, 1], [2, 1, 3]], "nearest_image_Å": 12.3}, "run_times": ["r²SCAN relaxation in VASP, with core levels and a triplet's single point (130 atoms): 1,138 s on 16 vCPUs (Intel Xeon).", "r²SCAN relaxation of the perfect cell in VASP, with core levels and Bader charges (130 atoms): 259 s on 16 vCPUs (AMD EPYC).", "r²SCAN single point in VASP, and its Bader charges in critic2, 2 runs (130 atoms): 255 to 336 s each on 16 vCPUs (AMD EPYC, Intel Xeon).", "r²SCAN single points without a core hole and with each, in VASP, from a semilocal warm-up, 3 runs (130 atoms): 551 to 1,080 s each on 16 vCPUs (AMD EPYC, Intel Xeon).", "HSE06 single point without a core hole, in VASP, from a semilocal warm-up, 2 runs (130 atoms): 1,361 to 1,518 s each on 16 vCPUs (AMD EPYC).", "HSE06 single point with a core hole, in VASP, from a semilocal warm-up, 5 runs (130 atoms): 908 to 2,092 s each on 16 vCPUs (AMD EPYC, Intel Xeon).", "PBEsol single points without a core hole and with each, in VASP, from a semilocal warm-up, 3 runs (130 atoms): 331 to 1,013 s each on 16 vCPUs (AMD EPYC).", "PBEsol single point without a core hole, in VASP, from a semilocal warm-up (130 atoms): 203 s on 16 vCPUs (AMD EPYC)."]}